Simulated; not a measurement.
{"formula": "Bi2SiO5", "space_group": "C2/c", "property": "Seebeck coefficient against doping and temperature", "of": {"carriers": "holes"}, "method": {"name": "Boltzmann equation at a constant relaxation time, on r²SCAN's bands with spin–orbit coupling", "program": "The DFT code and BoltzTraP2 26.3.1", "known_error": "In our only tests with gaps over 1 eV in r²SCAN, on three oxides and TiCoSb, whose gaps reach 2.2 eV, it fell short of all 14 measured coefficients, typically by a third. Our checks add no k-points between the lines that a note describes, so a value can occasionally be off by several times what they show, above all where many bands cross near an edge, as in a supercell."}, "notes": ["Each mass is that of one parabolic band with as many holes and the same conductivity or Seebeck coefficient.", "The values without an axis are for grains of all orientations side by side. In so low a symmetry the axes are the conductivity's principal ones, which are found anew at each doping and temperature.", "While one sign of carrier conducts, the coefficient depends on how the relaxation time changes with energy, and not on its length. The second set of values has scattering in proportion to the density of states, which in doped crystals missed measurements by more, nearly always falling short, and sometimes had the wrong sign.", "Doping only moves the Fermi level in the static crystal's bands, which is crude at 10²¹ per cm³. Phonon drag and polarons are left out, and whether the crystal can be so doped or so heated isn't calculated.", "The remaining notes are on the crystal's structure and ground state.", "With spin–orbit coupling a gap in r²SCAN is usually too narrow, so it needn't be nearer the real one than the gap without."], "caution": "Some of these results are doubtful; see the notes after them.", "values": {"net_doping_per_cm3": [1e+18, 1e+19, 1e+20, 1e+21], "seebeck_coefficient_microvolt_per_K": {"300 K": [755, 556, 358, 163], "600 K": [806, 608, 409, 210], "900 K": [833, 635, 436, 237]}, "seebeck_coefficient_with_scattering_by_density_of_states_microvolt_per_K": {"300 K": [727, 528, 332, 146], "600 K": [795, 597, 399, 203], "900 K": [835, 636, 438, 241]}, "seebeck_coefficient_by_axis_microvolt_per_K": {"best conducting": {"300 K": [772, 574, 376, 177], "600 K": [817, 619, 420, 220], "900 K": [839, 640, 442, 241]}, "second": {"300 K": [734, 536, 338, 148], "600 K": [794, 595, 397, 199], "900 K": [826, 627, 429, 230]}, "third": {"300 K": [749, 551, 352, 151], "600 K": [795, 596, 398, 198], "900 K": [830, 631, 433, 235]}}, "conductivity_over_relaxation_time_1e18_per_ohm_m_s": {"300 K": [0.005, 0.05, 0.5, 4.6], "600 K": [0.0038, 0.038, 0.38, 3.5], "900 K": [0.003, 0.03, 0.3, 2.8]}, "conductivity_over_relaxation_time_by_axis_1e18_per_ohm_m_s": {"best conducting": {"300 K": [0.007, 0.07, 0.7, 6.9], "600 K": [0.0059, 0.059, 0.59, 5.7], "900 K": [0.0049, 0.049, 0.49, 4.7]}, "second": {"300 K": [0.0054, 0.054, 0.53, 4.5], "600 K": [0.0036, 0.035, 0.35, 3.2], "900 K": [0.0027, 0.027, 0.27, 2.5]}, "third": {"300 K": [0.0027, 0.027, 0.27, 2.5], "600 K": [0.0019, 0.019, 0.19, 1.7], "900 K": [0.0014, 0.014, 0.14, 1.3]}}, "fermi_level_below_the_valence_band_top_eV": {"300 K": [-0.17, -0.11, -0.05, 0.02], "600 K": [-0.39, -0.27, -0.15, -0.02], "900 K": [-0.63, -0.45, -0.27, -0.08]}, "conductivity_mass_in_electron_masses": {"300 K": [5.6, 5.6, 5.6, 6.1], "600 K": [7.5, 7.5, 7.5, 8.0], "900 K": [9.4, 9.4, 9.4, 9.9]}, "seebeck_mass_in_electron_masses": {"300 K": [7.6, 7.6, 7.5, 6.9], "600 K": [5.6, 5.6, 5.6, 5.2], "900 K": [4.6, 4.6, 4.6, 4.4]}, "highest_power_factor_over_relaxation_time_1e10_W_per_m_K2_s": {"300 K": 12, "600 K": 16, "900 K": 16}, "doping_at_that_power_factor_per_cm3": {"300 K": 8e+20, "600 K": 1e+21, "900 K": 1e+21}, "seebeck_coefficient_at_that_power_factor_microvolt_per_K": {"300 K": 179, "600 K": 210, "900 K": 237}, "gap_of_these_bands_eV": 2.99}, "structure": {"cell": {"a": 14.447, "b": 6.884, "c": 11.095, "beta": 121.52}, "sites": [["Bi", "8f", 0.0471, 0.2461, 0.4877], ["Bi", "8f", 0.1474, 0.109, 0.8406], ["Si", "8f", 0.1802, 0.4176, 0.3211], ["O", "8f", 0.0208, 0.0788, 0.9004], ["O", "8f", 0.0987, 0.5223, 0.1707], ["O", "8f", 0.1269, 0.2117, 0.3286], ["O", "8f", 0.1932, 0.4461, 0.9505], ["O", "8f", 0.1998, 0.1151, 0.6569]], "relaxed_in": "r²SCAN", "starting_structure": "a calculated one from the Alexandria database"}, "ground_state": {"method": "r²SCAN", "program": "dft", "energy_above_hull_meV_per_atom": 49, "magnetic_order": "none"}, "notes_on_the_results": {"notes": ["The holes are so heavy that they may hop rather than move in bands, which the calculation assumes.", "The bands have a gap of 2.99 eV, against a gap of 3.47 eV without spin–orbit coupling.", "Within 0.3 eV of their top, the valence bands have maxima at a point near k = (0.02, 0.28, 0) (2 valleys), at a point near k = (0.98, 0.45, −0.5) (2 valleys, 0.06 eV lower), at Γ (one valley, 0.07 eV lower) and at the zone-boundary point k = (1, 0, −0.5) (one valley, 0.15 eV lower). Here k is in the reciprocal axes of the conventional cell. Valleys with a barrier of under 15 meV between them count as one. Where two bands cross, the interpolation can make the crossing look like a valley.", "The sums count the calculated bands' states within 1.2 eV of the band edges, with BoltzTraP2's limit on the Fermi function's argument (fd._FD_XMAX) set to 60. For the second set, our script finds the mean squared velocity at each energy in bins of 0.005 meV, on up to eight randomly shifted k-meshes.", "BoltzTraP2 interpolated the bands from 947 k-points that symmetry leaves distinct, and misses further points near the edges by about 1 meV. The crystal's lattice planes lie up to 9.5 Å apart, so each k-point near a band edge was put on a line of 16 across the zone, at right angles to those planes. As a check, the sums were repeated with lines of half as many, and with a Fourier series that is smoother from one line to the next, each time with other random shifts. That changes the given tables of Seebeck coefficients and conductivities by 4% or less, with a coefficient's size taken as at least 86 μV/K and at most 500.", "The highest power factor is sought among the dopings of 10¹⁷ to 10²¹ per cm³ that give the coefficient the carriers' own sign, and leave the Fermi level within 0.5 eV of the gap. At 600 and 900 K it is still rising at one of those limits.", "The remaining notes are on the crystal's structure and ground state.", "The crystal's relaxation moved far from the starting structure.", "Another structure of this formula, one from the Materials Project in space group Cmc2_1, lies 38 meV per atom below the crystal.", "Without spin–orbit coupling, a wide gap in r²SCAN of an oxide of Bi is typically within about 10% of the measured edge of absorption."]}, "run_times": {"this_property": ["r²SCAN+SOC single point with band energies, 2 runs (32 atoms, 24 k-points): 23 s (bands at 31 k-points) and 2.3 min (bands at 95 k-points) on 16 vCPUs.", "r²SCAN+SOC single point with band energies, 6 runs (32 atoms, 24 k-points): from 5.0 min to 9.2 min (both of those: bands at 145 k-points) on 16 vCPUs (Intel Xeon), summing to 36 min.", "BoltzTraP2, band interpolation and Boltzmann transport, 3 runs (32 atoms, 18 bands): from 15 s (479 irreducible k-points) to 19 s (947 irreducible k-points) on 4 vCPUs (AMD EPYC), summing to 50 s.", "BoltzTraP2, band interpolation and search for valleys (32 atoms, 18 bands, 86 irreducible k-points): 2 s on 4 vCPUs (AMD EPYC).", "Together these used 10 vCPU-hours."]}}